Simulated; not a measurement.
{"property": "charge levels of a point defect", "host": "zinc-blende GaP", "formula": "GaP", "space_group": "F-43m", "defect": "Te on a site of P", "symbol": "Te_P", "method": "The defects' values and the gaps are calculated by DFT, and not measured. The main ones are the hybrid HSE06's, with r²SCAN's beside them where those were obtained. The program is the DFT code, a plane-wave PAW code, at 420 eV, with one mean-value k-point in each supercell. In every functional the cell is held at r²SCAN's lattice, and the host's sites and the distances between them are r²SCAN's. At each charge r²SCAN relaxed many starts in the small cell (sites, bonds made or broken, spins and random moves), and the best of those in the main cell. HSE06 then relaxed the best few at the charges that might be stable, with further starts where a carrier might settle on one atom. In the main cell the lowest states' energies add r²SCAN's change from that k-point to a 2×2×2 mesh. Charged cells have Kumagai and Oba's correction (Phys. Rev. B 89, 195205), by our own code, with the static permittivity. Band edges are the perfect crystal's in the same functional, a hybrid's from a coarse mesh plus r²SCAN's change to a fine one, and they aren't shifted to the measured gap. As a check of the size, r²SCAN's lowest structures were relaxed again in the large cell. There is no spin–orbit coupling, dispersion term or vibrational energy. Each run's spin is collinear and fixed. Open shells with no net spin were tried only on dangling bonds in a covalent crystal, or where some moments had turned over by themselves. Holes on separate anions were mostly tried only with parallel spins, so their net spin is undecided.", "known_error": "Against 60 measured levels of pairs, most of them in Si and none a deep one in an oxide, this method's HSE06 missed by 0.09 eV on average and by at most 0.42, so close levels or spins may be in the wrong order, and 14 of the 60 came out metastable or at or beyond a band's edge. Against 18 measured binding energies HSE06 missed by 0.21 eV on average and by at most 0.74, nearly always binding too strongly. Other functionals' values weren't checked against measurements. Levels in wide-gap oxides and nitrides are probably less sure, since they move with the share of exact exchange. The large cell moved about 95% of r²SCAN's levels and bindings by 0.09 eV or less, though it tends to move a layered host's further. Searching 61 defects again, with three times the random moves, found a lower state in HSE06 for 5 of them, by 0.2 to 0.5 eV, and at 7 of 183 stable charges.", "definitions": "Each charge has the lowest sites, shape and spin that were found for it, so a level may join states on unlike sites. Levels are thermodynamic. Stable charges, structures and unlabelled values are HSE06's. A level at or just beyond an edge is of a localised state, and may lie inside the real gap, above all where HSE06's is too narrow. Another functional's values are for the same charges, from its own valence band, and may lie outside its own gap. They're left out where no such state was obtained in it, or its lowest isn't counted. A state isn't counted if a carrier has over 30% of its weight spread on the far half of the atoms, so shallow, hydrogen-like levels are missing, and such a donor or acceptor shows as charged across the gap. Nor is one in which the host breaks down at an extreme charge, by joining its anions with more holes than the parts bring or by further atoms leaving their sites, though most that have a milder charge's shape do count, as do most pairs with v_O at +2. Such states weren't searched in full. A state's energy is its cell's less the perfect cell's, with its electrons exchanged at the valence band's top and no reservoir for its atoms. Its nearest atoms are in Å from its middle. An atom's moment is the spin in its share of the cell, which can be a neighbour's dangling bond's. A small v is a vacancy.", "notes_with_values_in_HSE06_unless_they_name_another_method": ["Some of these results are doubtful; see the notes after them."], "band_gap_eV": {"HSE06": 2.24, "r2SCAN": 1.84}, "stable_charges_in_HSE06": [1], "charge_transition_levels": [], "levels_at_or_just_beyond_an_edge_in_HSE06": [{"transition": "(+1/-1)", "above_valence_band_eV": {"HSE06": 2.32, "r2SCAN": 2.0, "r2SCAN_in_the_large_cell": 1.99}, "below_conduction_band_in_HSE06_eV": -0.09}], "states": [{"method": "HSE06", "charge": 1, "stable_for_fermi_levels_eV": [0.0, 2.24], "net_spin_μB": 0, "structure": "One Te lies on a 4-fold site of P, with 4 Ga at 2.64 Å.", "energy_eV": {"HSE06": -6228.42}, "of_which_Kumagai_Oba_correction_eV": 0.157, "nearest_atoms": ["Te 0.00 0.00 0.00", "Ga 1.52 -1.52 1.52", "Ga -1.52 1.52 1.52", "Ga 1.52 1.52 -1.52", "Ga -1.52 -1.52 -1.52"]}, {"method": "HSE06, with r²SCAN's change to the finer mesh in its energy", "charge": -1, "stable_for_fermi_levels_eV": null, "net_spin_μB": 0, "structure": "One Te lies on a 4-fold site of P, with 3 Ga at 2.61 Å. One Ga lies between the sites, with 3 P at 2.38 Å and 3 Ga at 2.92 Å. A 4-fold site of Ga is empty, 2.10 Å from the Te and 1.27 Å from the Ga. Those two atoms are 3.37 Å apart.", "energy_eV": {"HSE06": -6223.772}, "of_which_Kumagai_Oba_correction_eV": 0.051}], "search": {"charges_tried": [-3, -2, -1, 0, 1, 2, 3], "r2SCAN_relaxations_in_the_small_cell": 311, "r2SCAN_relaxations_in_the_main_cell": 17, "HSE06_relaxations": 5}, "host_crystal": {"lattice": "relaxed in r²SCAN", "primitive_cell_Å": ["2.7255 -2.7255 0.0000", "-2.7255 0.0000 -2.7255", "2.7255 2.7255 0.0000"], "atoms_Å": ["Ga 0.0000 0.0000 0.0000", "P 1.3628 -1.3628 -1.3627"], "static_permittivity_in_r2SCAN_xx_yy_zz": [11.4, 11.4, 11.4], "supercells": {"small": {"atoms": 64, "nearest_image_Å": 10.9}, "main": {"atoms": 216, "nearest_image_Å": 16.4, "matrix": [[-3, -6, -3], [-3, 0, 3], [-3, 0, -3]], "k_point": [0.23, -0.23, -0.25]}, "large": {"atoms": 512, "nearest_image_Å": 21.8}}}, "notes_on_the_results": {"notes_with_values_in_HSE06_unless_they_name_another_method": ["Te_P(-1) has more of the host's atoms off their sites than at +1, so its further carriers may be held by the rearranged host as much as by the defect."]}, "run_times": ["search of many r²SCAN relaxations, four at a time, in the small cell, 7 runs (64 atoms): 365 to 1,548 s each on 16 vCPUs (AMD EPYC).", "r²SCAN relaxation, in the main cell, 16 runs: 4 to 11 s each on one H100.", "r²SCAN relaxation, in the main cell, 2 runs: 175 to 274 s each on 16 vCPUs (AMD EPYC).", "HSE06 band edges, in the primitive cell (2 atoms): 6 s on 32 vCPUs (AMD EPYC).", "r²SCAN band edges, in the primitive cell, 2 runs (2 atoms): 5 to 24 s each on 32 vCPUs (AMD EPYC).", "HSE06 relaxation, in the main cell, 6 runs: 10 to 39 s each on one H100.", "r²SCAN single point, in the main cell on 2×2×2 k-points, 8 runs: 7 to 14 s each on one H100.", "r²SCAN single point, in the main cell, 3 runs: 4 to 6 s each on one H100.", "r²SCAN relaxation, in the large cell, 4 runs: 11 to 27 s each on one H100."]}